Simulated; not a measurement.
{"formula": "Al8SbAs7", "space_group": "F-43m", "property": "point defect", "of": {"defect": "As vacancy", "site": ["As", "24g", 0.5004, 0.25, 0.25]}, "method": {"name": "DD-RSH-CAM supercell at one k-point, with the atoms relaxed from where r²SCAN left them after a search in PBEsol, and corrected for its size, with r²SCAN's changes of energy in a larger supercell of 128 atoms", "program": "Our DFT code for the hybrid's energies, with VASP 6.6.1 for the search and the defect's orbitals, our DFT code for the band gap and the permittivities, and pydefect 0.10.1 for the correction", "known_error": "Seven anion vacancies' levels were 0.2 eV from measured ones on average; those tests had no larger supercell and no relaxation in the hybrid. Those checks against measurement, and any on this hybrid's levels in the notes, took its energies from VASP, and weren't repeated with our DFT code's, which are used here."}, "notes": ["An element's sites are numbered in the order in which the structure lists them.", "The remaining notes are on the crystal's structure and ground state.", "The gap in r²SCAN is typically 20 to 30% too narrow, by our tests.", "With spin–orbit coupling a gap in r²SCAN is usually too narrow, so it needn't be nearer the real one than the gap without."], "values": {"host_band_gap_eV": 1.81, "stable_charges": [1, -1], "further_charges_may_be_stable": true, "transition_levels": [{"charges": "+1/-1", "above_valence_band_eV": 1.13, "below_conduction_band_eV": 0.67}]}, "structure": {"cell": {"a": 11.485}, "sites": [["Al", "16e", 0.13, 0.13, 0.13], ["Al", "16e", 0.6246, 0.6246, 0.6246], ["Sb", "4a", 0, 0, 0], ["As", "4b", 0.5, 0.5, 0.5], ["As", "24g", 0.5004, 0.25, 0.25]], "relaxed_in": "r²SCAN", "starting_structure": "an ordered model of a disordered alloy, made by putting other elements into a structure from the Materials Project or the Crystallography Open Database and relaxing it with the learned potential PET-OMat"}, "ground_state": {"method": "r²SCAN", "program": "our DFT code", "energy_above_hull_meV_per_atom": 20, "magnetic_order": "none"}, "notes_on_the_results": {"notes": ["Charges from +3 to −1 were calculated, in a supercell of 64 atoms whose images lie 11.5 Å apart. There, at one mean-value k-point, away from Γ, VASP relaxed 31 defect structures with PBEsol, and then, with r²SCAN, the best at each charge that the defect held. A relaxation stops, often at its first step in the second functional, once it is predicted to gain under 4 meV more in the first or 8 meV in the second, and that gain is counted. One that runs out of steps may have up to 50 meV left. The size correction (after Kumagai and Oba) uses a static permittivity of 10.5. Each of two sites of As had its own search through the charges. The numbers here are for the site As2, on which the defect costs least in r²SCAN, to within 0.1 eV, in mid-gap.", "VASP then relaxed the perfect cell and three of the defect's structures in DD-RSH-CAM, on the same lattice. The perfect cell's atoms moved by up to 0.01 Å, which gained 0.00 eV, and the defect's structures were given the same moves beforehand. The valence-band top is the perfect cell's highest level, moved by r²SCAN's step from its k-point to the true top. The gap of 1.81 eV is DD-RSH-CAM's by our DFT code on r²SCAN's structure, plus the 0.03 eV by which relaxing widened it at the cell's k-point. These values leave out spin–orbit coupling, which narrows the ground state's gap by 0.12 eV. DD-RSH-CAM's share of exact exchange falls from 100% at short range to 12% at long range, which is the inverse of the crystal's electronic permittivity, and is half way between at 0.4 Å. Our DFT code then relaxed each of VASP's DD-RSH-CAM supercells further, with its own PAW files, starting from VASP's spins, and sought no other spin. The hybrid's structures, energies and forces, the potentials for its size corrections and the perfect cell's moves, gain and levels are all our DFT code's. VASP's runs give only the shapes and heights of the defect's orbitals, which decide whether a state counts, and the atoms' shares of the spin.", "With r²SCAN, VASP also relaxed the states that are stable or nearly so in a larger supercell, of 128 atoms whose images lie 16.2 Å apart, and corrected them likewise. That changed their energies by −0.04 eV at +1, −0.04 eV at 0 and −0.10 eV at −1. DD-RSH-CAM wasn't run in that cell, and its energies at those charges are given the same changes.", "As the Fermi level rises through the gap, the defect's charge goes from +1 to −1. (+1/−1) lies 1.13 eV above the valence-band top and 0.67 eV below the conduction-band bottom. It takes more than one electron at once, but there the charge 0 lies 0.07 eV higher, so near that a negative U isn't shown.", "Counting from the valence-band top, the study from r²SCAN's energies, in HSE06's gap of 1.7 eV, has (+1/0) at 1.06 eV; (0/−1) at 1.06 eV. That puts (+1/0) 0.60 eV and (0/−1) 0.59 eV below HSE06's conduction-band bottom.", "At a charge of +1, its 4 nearest Al (at first 2.46 to 2.49 Å away) move by up to 0.5 Å outwards and 0.4 Å inwards. At a charge of −1, its 4 nearest Al (at first 2.46 to 2.49 Å away) move about 0.35 Å inwards.", "The following capture's numbers are only for information, and aren't settled, since one of its two states isn't counted as stable. At a charge of −1 the defect can capture a hole from the valence-band top, which frees 1.06 eV. The atoms then move, by 5.3 amu^½ Å in mass-weighted distance, and give 0.49 eV to phonons, so the emission peaks at 0.57 eV. Of that relaxation, 0.03 eV is the correction for the cell's size, mostly for the ions' polarisation beyond it. The motion and its forces are only those within the cell. By the forces that set off that motion, the phonons' mean energy is 21 meV, and so the Huang–Rhys factor is 24. That makes the band 0.24 eV wide at half its height in the cold, and 0.39 eV at 300 K. The two states' parabolas cross 0.16 eV up, which is the classical barrier to capture without light. Any error in DD-RSH-CAM's gap passes into these energies. This capture is at the level (0/−1), 1.06 eV above the valence-band top and 0.74 eV below the conduction-band bottom. That isn't among the levels above, since the state at a charge of 0 misses being stable by 0.07 eV where it comes nearest. In that state, with one unpaired electron and 46% of the atoms' spin on three Al, its 4 nearest Al (at first 2.46 to 2.49 Å away) move by up to 0.1 Å outwards and 0.4 Å inwards.", "The levels on the other site are only for information, and are from r²SCAN's energies in the first supercell, counted from HSE06's valence-band top. On As1 it costs 0.49 eV more in mid-gap, and has (+1/0) at 1.09 eV; (0/−1) at 1.18 eV."]}, "run_times": {"this_property": ["Our DFT code, r²SCAN DFPT permittivity and Born charges with their ground state (16 atoms, 4×4×4 k-mesh, 4×4×4 k-mesh for the density and further k-points of its own for the field's response): 18 s on 16 vCPUs (AMD EPYC).", "Our DFT code, RPA@r²SCAN dielectric matrix at one q-point with its ground state (16 atoms, 1 k-point, 1,580 empty bands, 150 eV screening cutoff): 25 s on 16 vCPUs (AMD EPYC).", "Our DFT code, DD-RSH-CAM single point (16 atoms, 4×4×4 k-mesh): 67 s on 16 vCPUs (AMD EPYC).", "Our DFT code, r²SCAN single point (16 atoms, 3×3×3 k-mesh): 7 s on 4 vCPUs (AMD EPYC).", "Our DFT code, HSE06 single point (16 atoms, 4×4×4 k-mesh): 30 s on 16 vCPUs (AMD EPYC).", "Our DFT code, r²SCAN single point with band energies (16 atoms, 4×4×4 k-mesh, bands at 4 k-points): 11 s on 4 vCPUs (AMD EPYC).", "Our DFT code, r²SCAN DFPT Γ-point phonons, permittivity and Born charges with their ground state (16 atoms, 4×4×4 k-mesh, 4×4×4 k-mesh for the density and further k-points of its own for the field's response): 36 s on 16 vCPUs (AMD EPYC).", "pydefect, finite-size charge corrections, 38 runs: 2 to 4 s each on 4 vCPUs, summing to 81 s.", "Our DFT code, DD-RSH-CAM single point of a supercell, 2 runs (1 k-point): 2.7 min (64 atoms) and 8.3 min (63 atoms, spin-polarised) on 4 vCPUs (Intel Xeon).", "Our DFT code, DD-RSH-CAM further relaxation of a supercell's atoms, 4 runs (1 k-point, 3 steps): from 3.5 min (64 atoms) to 11 min (63 atoms, spin-polarised) on 4 vCPUs (Intel Xeon), summing to 23 min.", "Its runs, timed or not, include those on the perfect crystal, and the semilocal search for the defect's structures."]}}